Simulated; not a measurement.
{"formula": "Sn2P2S6", "space_group": "Pc", "property": "relaxed structure and ground state", "method": {"name": "optB86b-vdW", "program": "VASP 6.6.1", "in_general": "The crystal is relaxed with density functional theory in VASP, a plane-wave PAW code, using optB86b-vdW, a nonlocal van der Waals functional, with spin. DFT starts from a learned potential's guess (PET-MAD or PET-OMat) where that lies near the starting structure, and from the starting structure too where the guess goes far. A few collinear magnetic orders are tried wherever a moment survives, and the relaxation keeps the starting symmetry unless such an order lowers it. All this is at 0 K, for perfectly ordered crystals, without zero-point energy, spin–orbit coupling or a Hubbard U. VASP gives the energies, forces and stresses, and our own optimiser moves the atoms and the cell, with the stress corrected for the finite cutoff."}, "notes": ["Its formula, as written here, counts as 2 formula units."], "values": {"volume_Å3_per_atom": 22.8, "density_g_per_cm3": 3.58, "formation_energy_eV_per_atom": -0.406, "band_gap_eV": 1.73, "least_direct_gap_eV": 1.92, "magnetic_order": "none"}, "structure": {"cell": {"a": 6.563, "b": 7.458, "c": 11.268, "beta": 124.21}, "sites": [["Sn", "2a", 0, 0.1216, 0], ["Sn", "2a", 0.4398, 0.3685, 0.5032], ["P", "2a", 0.0686, 0.3631, 0.6578], ["P", "2a", 0.3298, 0.1433, 0.7918], ["S", "2a", 0.1045, 0.055, 0.2799], ["S", "2a", 0.3003, 0.4444, 0.167], ["S", "2a", 0.4834, 0.06, 0.6847], ["S", "2a", 0.5716, 0.2471, 0.9907], ["S", "2a", 0.8301, 0.2493, 0.4614], ["S", "2a", 0.9037, 0.4481, 0.7564]], "relaxed_in": "optB86b-vdW", "starting_structure": "a measured one from the Crystallography Open Database", "before_relaxation": {"space_group": "Pc", "cell": {"a": 6.513, "b": 7.488, "c": 11.31, "beta": 124}, "sites": [["Sn", "2a", 0, 0.1144, 0], ["Sn", "2a", 0.4363, 0.3755, 0.5009], ["P", "2a", 0.0682, 0.3608, 0.6566], ["P", "2a", 0.322, 0.1447, 0.7904], ["S", "2a", 0.0979, 0.052, 0.278], ["S", "2a", 0.2975, 0.4483, 0.1672], ["S", "2a", 0.4813, 0.0633, 0.6877], ["S", "2a", 0.5606, 0.2437, 0.9879], ["S", "2a", 0.8361, 0.2511, 0.4628], ["S", "2a", 0.8992, 0.4462, 0.7518]]}}, "measured": ["Measured at an unlisted temperature: a = 6.513 Å, b = 7.488 Å, c = 11.310 Å and β = 124.00° (Zeitschrift für Naturforschung B 29, 312, 1974; COD 7222638). The relaxed volume is 0.3% smaller. In the measured cell, the relaxed fractional coordinates put every atom within 0.06 Å of its measured place."], "notes_on_the_results": {"notes": ["Relaxed Sn₂P₂S₆ (its formula unit is taken as SnPS₃): space group Pc, 20 atoms in the primitive cell, 22.80 Å³ per atom, 3.58 g/cm³", "Neighbours: Sn1 has 7 S at 2.87 to 3.28 Å [1 more S at 3.45 Å]. Sn2 has 8 S at 2.83 to 3.41 Å [1 more S at 3.86 Å]. P1 and P2 have 3 S at 2.04 to 2.06 Å and 1 P at 2.23 Å. S1 and S3 have 1 P at 2.04 to 2.06 Å and 3 Sn at 2.87 to 3.28 Å. S2, S4 and S5 have 1 P at 2.04 to 2.05 Å and 2 Sn at 2.84 to 3.02 Å. S6 has 1 P at 2.04 Å and 2 Sn at 2.83 and 3.31 Å. The shortest Sn–P distance is 3.38 Å.", "DFT ends in this structure both from the starting structure and from a learned potential's guess.", "Formation energy: −0.406 eV per atom, from white Sn (space group I4_1/amd; optB86b-vdW puts this form 23 meV per atom lower than grey Sn), black P (space group Cmce; measured enthalpies usually start from red P or else from white P, which lies higher) and orthorhombic S₈ (space group Fddd).", "Magnetism: no moments survive from a start with parallel spins.", "Band gap (optB86b-vdW): 1.73 eV, indirect, from a point near k = (0, 0.33, 0) to a point near k = (0.5, 0.29, 0). The least direct gap is 1.92 eV, at a point near k = (0.43, 0.04, −0.71). Here k is in the reciprocal axes of the conventional cell."]}, "run_times": {"this_calculation": ["VASP, optB86b-vdW single point, 2 runs (20 atoms, 12 k-points, spin-polarised, light settings): 56 to 80 s each on 32 vCPUs.", "The learned potential PET-OMat, finite-difference Hessian to precondition DFT's relaxation, 3 runs (20 atoms): 11 to 17 s each on 4 vCPUs, summing to 41 s.", "VASP, optB86b-vdW relaxation, 3 runs (20 atoms): from 2.4 min (8 k-points, 4 steps) to 7.3 min (12 k-points, 9 steps) on 32 vCPUs, summing to 15 min.", "VASP, optB86b-vdW single point with band energies (20 atoms, 24 k-points, bands at 131 k-points): 6.8 min on 32 vCPUs (AMD EPYC).", "Together these used 13 vCPU-hours."]}}